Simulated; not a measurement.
{"formula": "Ca3V2Si4O14", "space_group": "C2/c", "property": "relaxed structure and formation energy", "method": {"name": "r²SCAN+U (U = 1 eV on V)", "program": "dft", "known_error": "On oxides and halides with a U in our tests, it missed measured formation enthalpies by 0.03 eV per atom and volumes by 1% on average. Its competing phases and elements may have used any of our builds. Put on one zero, their energies agreed within 0.13 meV per atom in nine of ten, but about one magnetic run in fifty ended in another state."}, "notes": ["A learned potential took the relaxation's first steps, and DFT finished it. No distortion of lower symmetry was looked for, except any that an order of spins or orbitals brings, so the crystal may be unstable against one.", "The hull is built from a list of measured and predicted phases of these elements, in the same method. Most of those were relaxed by a learned potential and then loosely by DFT, which in a few left the potential's cell as it was.", "The energies of the metals with a U, and of O₂, F₂ and Cl₂, each have a shift that is fitted to measured formation enthalpies.", "A label such as Ca1 counts that element's sites, in the structure's order.", "The formation energy is relative to fcc Ca, V's fitted energy, diamond Si and O₂'s fitted energy.", "In our tests on oxides, the gap in r²SCAN with a U missed measured ones by 0.5 eV on average, and was about as often too wide as too narrow.", "r²SCAN+U can choose the wrong magnetic order, or give one to a crystal that really has none."], "caution": "Some of these results are doubtful; see the notes after them.", "structure": {"cell": {"a": 17.017, "b": 7.638, "c": 10.045, "beta": 124.01}, "sites": [["Ca", "4e", 0, 0.3463, 0.25], ["Ca", "8f", 0.2016, 0.0323, 0.4641], ["V", "4a", 0, 0, 0], ["V", "4e", 0, 0.8009, 0.25], ["Si", "8f", 0.1265, 0.3398, 0.6476], ["Si", "8f", 0.1746, 0.2915, 0.1516], ["O", "8f", 0.0547, 0.4056, 0.6913], ["O", "8f", 0.0724, 0.0291, 0.7266], ["O", "8f", 0.0846, 0.2014, 0.5003], ["O", "8f", 0.098, 0.1695, 0.0047], ["O", "8f", 0.1652, 0.4958, 0.0889], ["O", "8f", 0.1815, 0.2888, 0.3168], ["O", "8f", 0.2235, 0.2734, 0.8192]], "relaxed_in": "r²SCAN+U (U = 1 eV on V)", "before_relaxation": {"source": "a calculated one from the Materials Project", "space_group": "C2/c", "cell": {"a": 17.228, "b": 7.762, "c": 10.198, "beta": 124.31}, "sites": [["Ca", "4e", 0, 0.35, 0.25], ["Ca", "8f", 0.2001, 0.0358, 0.4635], ["V", "4a", 0, 0, 0], ["V", "4e", 0, 0.7967, 0.25], ["Si", "8f", 0.1264, 0.3418, 0.6472], ["Si", "8f", 0.1748, 0.2903, 0.1528], ["O", "8f", 0.0549, 0.4071, 0.6911], ["O", "8f", 0.0733, 0.0341, 0.7268], ["O", "8f", 0.0845, 0.2058, 0.4989], ["O", "8f", 0.0978, 0.1681, 0.0059], ["O", "8f", 0.1649, 0.4931, 0.0898], ["O", "8f", 0.1817, 0.2876, 0.3172], ["O", "8f", 0.224, 0.2763, 0.8185]]}}, "values": {"formation_energy_eV_per_atom": -3.135, "energy_above_hull_meV_per_atom": 44, "band_gap_eV": 1.59, "gap_is_direct": false, "least_direct_gap_eV": 1.6, "density_g_per_cm3": 3.43, "volume_Å3_per_atom": 11.76, "magnetic_order": "ferrimagnetic", "kind_of_order_is_decided_in_this_method": true, "net_moment_μB_per_formula_unit": 0.0, "dimensions_of_bonding": 3, "is_polar": false, "nearest_neighbours_Å": {"Si–O": 1.59, "V–O": 1.89, "Ca–O": 2.21}, "neighbours": {"Ca1": "6 O (2 at 2.33, 2 at 2.36 and 2 at 2.80 Å) [4 more O at 3.18 to 3.20 Å]", "Ca2": "8 O at 2.21 to 2.88 Å", "V1 and V2": "6 O at 1.89 to 2.15 Å [VO₆ octahedron, uneven bonds, angles 81 to 104°]", "Si1 and Si2": "4 O at 1.59 to 1.67 Å [SiO₄ tetrahedron, angles 103 to 120°]", "O1": "1 Si at 1.59 Å, 1 V at 2.08 Å (Si–O–V 112°) and 1 Ca at 2.33 Å", "O2": "2 V at 1.89 and 1.90 Å (101° apart) and 1 Ca at 2.21 Å", "O3": "1 Si at 1.62 Å, 1 V at 2.11 Å (Si–O–V 115°) and 2 Ca at 2.36 and 2.56 Å", "O4": "1 Si at 1.61 Å, 2 V at 2.09 and 2.15 Å and 1 Ca at 2.54 Å", "O5": "2 Si at 1.66 and 1.67 Å (123° apart) and 1 Ca at 2.62 Å", "O6": "1 Si at 1.60 Å and 3 Ca (1 at 2.36, 1 at 2.40 and 1 at 2.80 Å)", "O7": "2 Si at 1.66 Å (127° apart) and 2 Ca at 2.68 and 2.88 Å"}, "shortest_distances_of_other_pairs_Å": {"Si–Si": 2.93, "V–V": 2.94, "V–Si": 3.05, "Ca–Si": 3.29, "Ca–V": 3.36, "Ca–Ca": 3.6}, "lowest_mixture_of_other_formulas": [{"formula": "Ca3V2Si3O12", "space_group": "I4_1/acd", "share_of_atoms": 0.87, "formation_energy_eV_per_atom": -3.187, "structure_is_from": "the Materials Project"}, {"formula": "SiO2", "space_group": "P3_221", "share_of_atoms": 0.13, "formation_energy_eV_per_atom": -3.12, "structure_is_from": "the Materials Project"}], "energy_above_that_mixture_meV_per_atom": 44}, "notes_on_the_results": {"notes": ["Through its 6 O, Ca1 shares edges with 2 Ca and 1 V, and corners with 2 Ca (Ca–O–Ca 112°), 2 V and 6 Si. Through its 8 O, Ca2 shares edges with 3 Ca, 2 V and 2 Si, and corners with 1 Ca, 1 V and 6 Si. Through its 6 O, V1 shares edges with 2 Ca and 2 V, and corners with 4 Ca and 4 Si. Through its 6 O, V2 shares edges with 3 Ca and 2 V, and corners with 4 Si. Through its 4 O, Si1 shares corners with 6 Ca, 2 V and 2 Si (Si–O–Si 123 to 127°). Through its 4 O, Si2 shares edges with 2 Ca, and corners with 3 Ca, 2 V and 2 Si (Si–O–Si 123 to 127°).", "No other structure of this formula was found to lie lower.", "Its opposed V moments are equal, as in an antiferromagnet, and it counts as ferrimagnetic only because no symmetry relates their sites.", "Against the structure on which the magnetic orders were first compared, the lowest one's relaxation shifts atoms by up to 0.05 Å.", "Occupations of the d shells' natural orbitals, out of 1 for each spin, with U = 1 eV on V: V1, majority 0.99, 0.98, 0.28, 0.18, 0.16 and minority 0.25, 0.16, 0.12, 0.09, 0.05; V2, majority 0.99 × 2, 0.29, 0.18, 0.15 and minority 0.25, 0.17, 0.12, 0.08, 0.07.", "The electrons with a U may settle in several states, and this is the lowest that a search found in this cell.", "The band gap is indirect, from the zone-boundary point k = (0.5, 0.5, 0) to Γ. Both edges of the gap belong to the spin of the positive moments. The least direct gap within one spin lies at the zone-boundary point k = (0.5, 0.5, 0). Here k is in the reciprocal axes of the conventional cell."]}, "run_times": {"relaxation_and_ground_state": ["The learned potential PET-OMat, first guess at the structure, which DFT may not use (46 atoms): 12 s on 4 vCPUs (Intel Xeon).", "r²SCAN+U single point, 5 runs (46 atoms, spin-polarised): from 29 s (16 k-points, light settings) to 2.7 min (72 k-points) on 4 vCPUs, summing to 7.5 min.", "r²SCAN+U single point (46 atoms, 128 k-points, spin-polarised): 6 s on one H100 GPU.", "r²SCAN+U single point (92 atoms, 64 k-points, spin-polarised): 3.6 min on 16 vCPUs (AMD EPYC).", "r²SCAN+U search for the lowest filling of the orbitals, 2 runs (46 atoms, 9 k-points, spin-polarised, light settings): 60 s to 5.7 min each on 4 vCPUs (Intel Xeon 6975P-C).", "r²SCAN+U relaxation, 2 runs (46 atoms, 24 k-points, spin-polarised): 3.6 min (6 steps) and 4.8 min (8 steps) on 4 vCPUs (Intel Xeon Platinum 8488C).", "r²SCAN+U relaxation (92 atoms, 12 k-points, spin-polarised, 8 steps): 74 s on 16 vCPUs (Intel Xeon 6975P-C).", "r²SCAN+U single point, 15 runs (light settings): from 11 s (46 atoms, 24 k-points) to 2.2 min (92 atoms, 18 k-points, spin-polarised) on 16 vCPUs (AMD EPYC), summing to 10 min.", "r²SCAN+U single point with band energies, 2 runs (46 atoms, 128 k-points, spin-polarised): 60 s (bands at 39 k-points) and 2.5 min (bands at 46 k-points) on 16 vCPUs.", "Together these used 6.5 vCPU-hours and 6 s of an H100."]}}